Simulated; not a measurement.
{"formula": "HfGeO4", "space_group": "I4_1/a", "property": "relaxed structure and ground state", "method": {"name": "r²SCAN", "program": "VASP 6.6.1", "in_general": "The crystal is relaxed with density functional theory in VASP, a plane-wave PAW code, using r²SCAN, a meta-GGA functional, with spin. DFT starts from a learned potential's guess (PET-MAD or PET-OMat) where that lies near the starting structure, and from the starting structure too where the guess goes far. A few collinear magnetic orders are tried wherever a moment survives, and the relaxation keeps the starting symmetry unless such an order lowers it. All this is at 0 K, for perfectly ordered crystals, without zero-point energy, spin–orbit coupling, a Hubbard U or long-range dispersion forces. VASP gives the energies, forces and stresses, and our own optimiser moves the atoms and the cell, with the stress corrected for the finite cutoff.", "caveats": ["In tests, the formation energies of hafnium's oxides and nitrides differed by up to 0.07 eV per atom between programs that used the same functional."]}, "values": {"volume_Å3_per_atom": 10.32, "density_g_per_cm3": 8.45, "formation_energy_eV_per_atom": -2.837, "cohesive_energy_eV_per_atom": 6.42, "band_gap_eV": 4.92, "least_direct_gap_eV": 5.04, "magnetic_order": "none"}, "structure": {"origin_choice": 2, "cell": {"a": 4.856, "c": 10.501}, "sites": [["Hf", "4a", 0, 0.25, 0.125], ["Ge", "4b", 0, 0.25, 0.625], ["O", "16f", 0.173, 0.0188, 0.2929]], "relaxed_in": "r²SCAN", "starting_structure": "a measured one from the Crystallography Open Database", "before_relaxation": {"space_group": "I4_1/a", "origin_choice": 2, "cell": {"a": 4.862, "c": 10.497}, "sites": [["Hf", "4a", 0, 0.25, 0.125], ["Ge", "4b", 0, 0.25, 0.625], ["O", "16f", 0.1739, 0.0178, 0.2919]]}}, "measured": ["Measured at an unlisted temperature: a = 4.862 Å and c = 10.497 Å (Ennaciri et al., Journal of the Less Common Metals, 1986; COD 1001684). The relaxed volume is 0.2% smaller. In the measured cell, the relaxed fractional coordinates put every atom within 0.02 Å of its measured place."], "notes_on_the_results": {"notes": ["Relaxed HfGeO₄: space group I4_1/a, 12 atoms in the primitive cell, 10.32 Å³ per atom, 8.45 g/cm³", "Neighbours: Hf has 8 O (4 at 2.13 and 4 at 2.25 Å) [HfO₈ triangular dodecahedron]. Ge has 4 O at 1.78 Å [GeO₄ tetrahedron, angles 104 to 122°]. O has 1 Ge at 1.78 Å and 2 Hf at 2.13 and 2.25 Å. The shortest Hf–Ge distance is 3.43 Å, Hf–Hf 3.58 Å and Ge–Ge 3.58 Å.", "Formation energy: −2.837 eV per atom, from hcp Hf (space group P6_3/mmc), Ge (space group Fd-3m) and O₂ molecules.", "Magnetism: no moments survive from a start with parallel spins.", "Band gap (r²SCAN): 4.92 eV, indirect, from Γ to a point near k = (0.58, 0.14, 0.01). The least direct gap is 5.04 eV, at a point near k = (0.6, 0.13, 0.03). Here k is in the reciprocal axes of the conventional cell."]}, "run_times": {"this_calculation": ["VASP, r²SCAN single point, 2 runs (12 atoms): 97 s (36 k-points, spin-polarised, light settings) and 1.7 min (144 k-points) on 4 vCPUs (Intel Xeon).", "The learned potential PET-OMat, finite-difference Hessian to precondition DFT's relaxation (12 atoms): 8 s on 4 vCPUs (AMD EPYC).", "VASP, r²SCAN relaxation (12 atoms, 36 k-points, 2 steps): 2.2 min on 4 vCPUs (Intel Xeon).", "VASP, r²SCAN single point with band energies (12 atoms, 75 k-points, bands at 130 k-points): 5.4 min on 4 vCPUs (Intel Xeon).", "Together these used 44 vCPU-minutes."]}}